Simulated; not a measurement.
{"formula": "KPb2Br5", "space_group": "I4/mcm", "property": "band gap", "method": {"name": "HSE06, without phonons or spin–orbit coupling, but for the values that name the coupling", "program": "dft", "known_error": "In our tests on ten halides of Tl or Pb, HSE06 without spin–orbit coupling missed the measured gap by 0.3 eV on average, either way."}, "notes": ["HSE06's band edges were sought on its k-mesh, at points where the ground state's bands lie at or near their edges, and where its own levels pointed to a narrower gap. So a place that symmetry doesn't fix is usually taken from those bands, and is only rough.", "The change that spin–orbit coupling makes to the gap is from HSE06 made self-consistent with it.", "In our tests on five halides of Tl or Pb, HSE06's gap with the coupling was 0.4 to 1.0 eV narrower than the measured one.", "Coordinates of k are in the reciprocal axes of the conventional cell."], "values": {"band_gap_eV": 3.78, "gap_type": "indirect", "valence_top_at": "near k = (0.57, 0, 0.01)", "conduction_bottom_at": "zone-boundary point k = (0, 0, 1)", "least_direct_gap_eV": 3.84, "least_direct_gap_at": "zone-boundary point k = (0, 0, 1)", "band_gap_with_spin_orbit_eV": 3.18, "least_direct_gap_with_spin_orbit_eV": 3.24}, "measured": ["Measured on KPb2Br5 (monoclinic, P21/c): band gap 4.12 eV.", "Measured on KPb2Br5 (monoclinic, P21/c): optical gap 3.46 eV (optical absorption edge)."], "structure": {"cell": {"a": 8.353, "c": 14.127}, "sites": [["K", "4a", 0, 0, 0.25], ["Pb", "8h", 0.1622, 0.6622, 0], ["Br", "4c", 0, 0, 0], ["Br", "16l", 0.156, 0.656, 0.3596]], "relaxed_in": "r²SCAN+rVV10", "starting_structure": "a calculated one from the Materials Cloud three-dimensional crystals database, as copied in the data set Massive Atomic Diversity"}, "ground_state": {"method": "r²SCAN+rVV10", "program": "dft", "energy_above_hull_meV_per_atom": 0, "band_gap_eV": 3.31, "band_gap_with_spin_orbit_eV": 2.72, "magnetic_order": "none"}, "run_times": {"this_property": ["HSE06 single point with band energies, 2 runs (16 atoms): 14 s (2×2×2 k-mesh, bands at 1 k-point) and 22 s (16 k-points, bands at 3 k-points) on 16 vCPUs (AMD EPYC).", "HSE06+SOC single point with band energies (16 atoms, 2×2×2 k-mesh, bands at 1 k-point): 56 s on 32 vCPUs (AMD EPYC).", "Together these used 39 vCPU-minutes."]}}